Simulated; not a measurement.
{"formula": "Ca3(SO4)3·2H2O", "space_group": "C2", "property": "electric field gradients and quadrupole couplings", "method": {"name": "r²SCAN", "program": "dft", "known_error": "In our tests on 74 crystals, 83 quadrupole couplings of various elements lay typically 10% from the measured ones, and within 25% four times in five, though small ones can be far off."}, "notes": ["The gradients are for atoms at rest. Vzz is the tensor's principal value of largest size. A coupling is the size of eQVzz/h, for the isotope's tabulated quadrupole moment Q (Stone, IAEA, INDC(NDS)-0833, 2021). A site's number counts its element's sites in the structure's order.", "Our tests had no ²H. Where water or a CH₃, NH₃ or NH₄ group turns, a measured coupling is an average, and can be far smaller.", "The remaining notes are on the crystal's structure and ground state.", "The gap in r²SCAN is typically 20 to 30% too narrow, by our tests."], "values": {"sites": {"Ca1": {"Vzz_1e21_V_per_m2": -2.72, "asymmetry": 0.28, "isotope": "43Ca", "quadrupole_coupling_size_MHz": 2.68, "highest_NQR_line_MHz": 0.57}, "Ca2": {"Vzz_1e21_V_per_m2": 2.18, "asymmetry": 0.34, "isotope": "43Ca", "quadrupole_coupling_size_MHz": 2.15, "highest_NQR_line_MHz": 0.456}, "H1": {"Vzz_1e21_V_per_m2": 4.12, "asymmetry": 0.11, "isotope": "2H", "quadrupole_coupling_size_MHz": 0.285, "highest_NQR_line_MHz": 0.221}, "H2": {"Vzz_1e21_V_per_m2": 4.01, "asymmetry": 0.13, "isotope": "2H", "quadrupole_coupling_size_MHz": 0.277, "highest_NQR_line_MHz": 0.216}, "S1": {"Vzz_1e21_V_per_m2": -0.175, "asymmetry": 0.64, "isotope": "33S", "quadrupole_coupling_size_MHz": 0.293, "highest_NQR_line_MHz": 0.156}, "S2": {"Vzz_1e21_V_per_m2": -0.82, "asymmetry": 0.7, "isotope": "33S", "quadrupole_coupling_size_MHz": 1.37, "highest_NQR_line_MHz": 0.738}, "O1": {"Vzz_1e21_V_per_m2": -15.0, "asymmetry": 0.76, "Vzz_axis": "at 88° to the line to its nearest atom, an H", "isotope": "17O", "quadrupole_coupling_size_MHz": 9.31, "highest_NQR_line_MHz": 2.56}, "O2": {"Vzz_1e21_V_per_m2": 13.4, "asymmetry": 0.06, "Vzz_axis": "towards a neighbouring S", "isotope": "17O", "quadrupole_coupling_size_MHz": 8.28, "highest_NQR_line_MHz": 2.48}, "O3": {"Vzz_1e21_V_per_m2": 13.1, "asymmetry": 0.1, "Vzz_axis": "towards a neighbouring S", "isotope": "17O", "quadrupole_coupling_size_MHz": 8.09, "highest_NQR_line_MHz": 2.42}, "O4": {"Vzz_1e21_V_per_m2": 13.4, "asymmetry": 0.07, "Vzz_axis": "towards a neighbouring S", "isotope": "17O", "quadrupole_coupling_size_MHz": 8.28, "highest_NQR_line_MHz": 2.48}, "O5": {"Vzz_1e21_V_per_m2": 13.3, "asymmetry": 0.12, "Vzz_axis": "towards a neighbouring S", "isotope": "17O", "quadrupole_coupling_size_MHz": 8.23, "highest_NQR_line_MHz": 2.46}, "O6": {"Vzz_1e21_V_per_m2": 13.1, "asymmetry": 0.07, "Vzz_axis": "towards a neighbouring S", "isotope": "17O", "quadrupole_coupling_size_MHz": 8.14, "highest_NQR_line_MHz": 2.44}, "O7": {"Vzz_1e21_V_per_m2": 13.1, "asymmetry": 0.1, "Vzz_axis": "towards a neighbouring S", "isotope": "17O", "quadrupole_coupling_size_MHz": 8.12, "highest_NQR_line_MHz": 2.43}}}, "structure": {"cell": {"a": 11.903, "b": 6.993, "c": 6.344, "beta": 90.98}, "sites": [["Ca", "2a", 0, 0, 0], ["Ca", "4c", 0.2181, 0.6662, 0.3273], ["H", "4c", 0.008, 0.3829, 0.324], ["H", "4c", 0.0127, 0.5591, 0.8133], ["S", "2b", 0, 0.011, 0.5], ["S", "4c", 0.2234, 0.6744, 0.826], ["O", "4c", 0.0465, 0.4873, 0.2567], ["O", "4c", 0.0642, 0.8922, 0.352], ["O", "4c", 0.0745, 0.1334, 0.6327], ["O", "4c", 0.1244, 0.7289, 0.9535], ["O", "4c", 0.1822, 0.1472, 0.0216], ["O", "4c", 0.2006, 0.4985, 0.7049], ["O", "4c", 0.2468, 0.8262, 0.6714]], "relaxed_in": "r²SCAN", "starting_structure": "a calculated one from the Open Quantum Materials Database"}, "ground_state": {"method": "r²SCAN", "program": "dft", "energy_above_hull_meV_per_atom": 17, "magnetic_order": "none"}, "notes_on_the_results": {"notes": ["By Löwdin's projections, O1's p orbital along the axis of Vzz holds 1.94 electrons, and the two across it 1.56 each on average; O2's p orbital along the axis of Vzz holds 1.45 electrons, and the two across it 1.78 each on average; O4's p orbital along the axis of Vzz holds 1.45 electrons, and the two across it 1.79 each on average. These counts move charge from anions to cations, so they compare only between sites with like neighbours, and to about 0.03 electron. In our tests such counts followed large changes of a gradient, but not always those of about 10%."]}, "run_times": {"this_property": ["r²SCAN single point with electric field gradients (24 atoms, 144 k-points): 18 s on 16 vCPUs (Intel Xeon).", "r²SCAN single point (24 atoms, 144 k-points): 16 s on 16 vCPUs (Intel Xeon).", "Together these used 9.1 vCPU-minutes."]}}